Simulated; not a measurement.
{"formula": "Ag3AuTe2", "space_group": "P-1", "property": "Mössbauer parameters", "of": {"nucleus": "197Au"}, "method": {"name": "r²SCAN+rVV10", "program": "dft", "known_error": "Those of linear gold(I) were 11 to 38% too small, and those of square-planar gold(III) up to 1.9 mm/s off, most of all where the measured one is near zero."}, "notes": ["Spin–orbit coupling is left out, which can move the gradients at and beside Au and Te. In our tests it moved some heavy elements' by next to nothing, and Bi's in Bi₂Se₃ by over half.", "The remaining notes are on the crystal's structure and ground state.", "r²SCAN+rVV10 puts Cu's and Ag's filled d levels too high, so such a compound's gap is typically 0.6 to 1.1 eV too narrow, and can close."], "caution": "The crystal's structure or ground state is in some doubt; see the notes after the results.", "structure": {"cell": {"a": 5.625, "b": 6.84, "c": 7.379, "alpha": 100.41, "beta": 91.72, "gamma": 91.75}, "sites": [["Ag", "2i", 0.019, 0.1792, 0.4243], ["Ag", "2i", 0.2784, 0.541, 0.3458], ["Ag", "2i", 0.5043, 0.2707, -0.057], ["Au", "2i", 0.2245, 0.5093, 0.7375], ["Te", "2i", 0.0064, 0.8007, 0.1687], ["Te", "2i", 0.4937, 0.8263, 0.6935]], "relaxed_in": "r²SCAN+rVV10", "starting_structure": "a calculated one from the Alexandria database"}, "values": {"sites": {"Au": {"isomer_shift_mm_per_s": null, "quadrupole_splitting_mm_per_s": -2.78, "Vzz_1e21_V_per_m2": -25.1, "asymmetry": 0.51, "Vzz_axis": "towards a neighbouring Te"}}}, "ground_state": {"method": "r²SCAN+rVV10", "program": "dft", "energy_above_hull_meV_per_atom": 14, "magnetic_order": "none"}, "notes_on_the_results": {"notes": ["The parameters are for atoms at rest. Velocities are for the γ ray of 77.3 keV. The splitting has the sign of eQVzz, for the ground level's tabulated quadrupole moment Q of +547 mb (Stone, IAEA, INDC(NDS)-0833, 2021).", "At Au the isomer shift comes out as +1.38 mm/s.", "By Löwdin's projections in the DFT code, Au's d orbitals hold 9.75 electrons, and dxy + dx²−y² − (dxz + dyz)/2 − dz² is +0.13, with z along the axis of Vzz. These counts move charge from anions to cations, so they compare only between sites with like neighbours, and to about 0.03 electron. A positive imbalance makes Vzz more positive, but uneven p orbitals, which aren't counted, often outweigh it.", "The isomer shift is against a source in Pt, from the density at the nucleus by a straight line that is fitted to the measured shifts of 12 sites. It misses those by nearly a fifth of their range, so the shift isn't given as a value.", "The remaining notes are on the crystal's structure and ground state.", "The crystal's relaxation moved far from the starting structure.", "Another structure of this formula, a measured one (COD 1509890) in space group I4_132, lies 12 meV per atom below the crystal."]}, "run_times": {"this_property": ["r²SCAN+rVV10 single point with electric field gradients (12 atoms, 672 k-points): 2.0 min on 16 vCPUs (Intel Xeon).", "r²SCAN+rVV10 single point with electric field gradients on a coarser k-mesh as a check (12 atoms, 336 k-points): 33 s on 16 vCPUs (Intel Xeon).", "r²SCAN+rVV10 single point (12 atoms, 336 k-points): 49 s on 16 vCPUs (AMD EPYC).", "Together these used 55 vCPU-minutes."]}}